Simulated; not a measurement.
{"formula": "KGeH3", "space_group": "P2_1/m", "property": "point defect", "of": {"defect": "Ge vacancy"}, "method": {"name": "r²SCAN supercell at one k-point, searched from several starting structures in PBEsol, corrected for its size, and set against HSE06's band edges", "program": "VASP 6.6.1, with our DFT code for the band edges and the permittivity, and pydefect 0.10.1 for the correction"}, "notes": ["Charges from +2 to −2 were calculated, in a supercell of 60 atoms whose images lie 10.7 Å apart. There, at one mean-value k-point, away from Γ, VASP relaxed 30 defect structures with PBEsol, and then, with r²SCAN, the best at each charge that the defect held. A relaxation stops, often at its first step in the second functional, once it is predicted to gain under 4 meV more in the first or 8 meV in the second, and that gain is counted. One that runs out of steps may have up to 50 meV left. The size correction (after Kumagai and Oba) uses a static permittivity of 5.8 to 7.5 by axis.", "The remaining notes are on the crystal's structure and ground state.", "The gap in r²SCAN is typically 20 to 30% too narrow, by our tests."], "caution": "Some of these results are doubtful; see the notes after them.", "values": {"host_band_gap_eV": 3.11, "stable_charges": [2, 0], "transition_levels": [{"charges": "+2/0", "above_valence_band_eV": 1.14, "below_conduction_band_eV": 1.97}], "formation_energy_with_fermi_level_at_valence_band_top_eV": {"+2": -1.5, "+1": -0.07, "0": 0.78, "-2": 7.05}, "formation_energy_with_fermi_level_in_mid_gap_eV": 0.78, "growth_for_these_energies": {"chemical_potentials_from_elements_at_0_K_eV": {"Ge": -0.13}, "in_equilibrium_with": ["solid KH from the Materials Project", "solid KGeH (structure by analogy)"]}, "opposite_growth": {"chemical_potentials_from_elements_at_0_K_eV": {"Ge": 0.0}, "in_equilibrium_with": ["elemental Ge", "solid KGeH (structure by analogy)"], "adds_to_formation_energy_eV": 0.13}}, "structure": {"cell": {"a": 4.789, "b": 5.369, "c": 6.956, "beta": 110.13}, "sites": [["K", "2e", 0.1412, 0.25, 0.2529], ["Ge", "2e", 0.3817, 0.25, 0.8195], ["H", "2e", 0.7221, 0.25, 0.8363], ["H", "4f", 0.3018, 0.0346, 0.649]], "relaxed_in": "r²SCAN", "starting_structure": "a calculated one, made by putting other elements into a structure from the Materials Project or the Crystallography Open Database and relaxing it with the learned potential PET-OMat"}, "ground_state": {"method": "r²SCAN", "program": "our DFT code", "energy_above_hull_meV_per_atom": 0, "magnetic_order": "none"}, "notes_on_the_results": {"notes": ["Aligned by the mean electrostatic potential, HSE06's valence-band top lies 0.22 eV below r²SCAN's, and its conduction-band bottom 0.28 eV above r²SCAN's, whose gap is 2.61 eV with the supercell's settings. Unless it is said below, a deep level stays put while those edges move, so its depth changes by that edge's shift.", "The level (+2/0) takes more than one electron at once (negative U), and there the charge +1 lies 0.29 eV higher. No negative state was found to be stable in the gap (though the crossing (0/−2) lies only 0.02 eV inside the conduction band).", "At a charge of 0, one H atom nearby moves 2.0 Å, into the empty site, and then has 1 H at 0.79 Å. At a charge of +2, one H atom nearby moves 2.6 Å away from the site, and then has 1 Ge at 1.51 Å, while 2 other H atoms move 2.0 to 2.4 Å, and two H have formed a bond of 0.76 Å.", "At a charge of −2 it or the atoms near it can rearrange, but the best such structure that was found misses being stable by 0.04 eV where it comes nearest: one H atom nearby moves 1.3 Å away from the site, and then has 1 Ge at 2.00 Å and 3 K at 2.66 to 2.70 Å, while 3 other H atoms move 0.7 to 1.0 Å.", "By these energies the crystal can't form from H₂ at 1000 K and 1 bar (−0.71 eV for H), so the growth that needs the least of that gas is taken, whether or not it is the best.", "At a charge of +2 the defect can capture an electron from the conduction-band bottom, which frees 1.68 eV. Its luminescence isn't settled, since with the atoms held the charge of +1 didn't stay on the defect, so these numbers are only for information. The atoms then rearrange, by 8.0 amu^½ Å in mass-weighted distance, and give 1.11 eV to phonons, so the emission peaks at 0.57 eV. Of that relaxation, 0.21 eV is the correction for the cell's size, mostly for the ions' polarisation beyond it. The motion and its forces are only those within the cell. An atom moves by 1.5 Å or more, so that distance is too long if a like site lies nearer. By the forces that set off that motion, the phonons' mean energy is 32 meV, and so the Huang–Rhys factor is 34. That makes the band 0.45 eV wide at half its height in the cold, and 0.60 eV at 300 K. The two states' parabolas cross 0.07 eV up, which is the classical barrier to capture without light. Any error in HSE06's gap passes into these energies. This capture is at the level (+2/+1), 1.43 eV above the valence-band top and 1.68 eV below the conduction-band bottom. That isn't among the levels above, since the state at a charge of +1 misses being stable by 0.29 eV where it comes nearest. In that state, with one unpaired electron and 77% of the atoms' spin on one Ge and two H, one H atom nearby moves 1.8 Å, and then has 1 Ge at 1.70 Å, while one other H atom moves 1.8 Å, and two H have formed a bond of 0.77 Å.", "At a charge of 0 at least one starting structure didn't settle, or rearranged the whole cell, and is left out. At a charge of 0 or above, the vacancy's holes can bond the anions around it in many ways. So further starting structures brought those anions together, or moved one towards the empty site. The most promising new structures, if any, were also relaxed in r²SCAN, and count where it finds them clearly lower. A still lower one isn't ruled out.", "With the Fermi level at the valence-band top, the formation energy is 4.47 eV at a charge of −1. By these runs that charge is never stable, and in a larger cell the defect may not keep it.", "With the Fermi level less than 0.75 eV above the valence-band top its energy is below zero, so it would form until it had pushed the Fermi level back.", "Only the nearest neighbours are listed, so longer bonds may be left out. HSE06 often makes so wide a gap too narrow, by a few tenths of an eV or, in the widest, by over 2 eV, so levels may lie further from one edge or both than is given, and one just inside the true gap may be missed. The edges' error also passes into the formation energies of charged states, and of those with a shallow or localised carrier.", "Another form of this crystal is 3 meV per atom lower, so this one may be unstable to a distortion that this supercell can't hold."], "on_the_method": {"known_error": "This sort of defect wasn't checked systematically, but donors' levels deeper than 0.1 eV were 0.4 eV from measured ones on average, and anion vacancies' 0.6 eV; formation energies were 0.5 eV off for Schottky and Frenkel pairs, nearly all in halides, and a like calculation of neutral oxygen vacancies was 0.8 eV off."}}, "run_times": {"this_property": ["Our DFT code, r²SCAN single point, 2 runs (10 atoms): 7 s (60 k-points) and 13 s (216 k-points) on 4 vCPUs (Intel Xeon).", "Our DFT code, HSE06 single point (10 atoms, 60 k-points): 35 s on 16 vCPUs (Intel Xeon).", "Our DFT code, r²SCAN single point with band energies (10 atoms, 126 k-points, bands at 4 k-points): 11 s on 4 vCPUs (Intel Xeon).", "Our DFT code, r²SCAN DFPT Γ-point phonons, permittivity and Born charges with their ground state (10 atoms, 90 k-points, further k-points of its own for the field's response): 31 s on 16 vCPUs (Intel Xeon).", "pydefect, finite-size charge corrections, 36 runs: 1 to 6 s each on 4 vCPUs, summing to 86 s.", "Its runs, timed or not, include those on the perfect crystal, and any on an element, but not those behind its hull of competing phases."]}}